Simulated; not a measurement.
{"formula": "Zr2AlSi2", "space_group": "C2/c", "property": "optical response and colour of a metal", "method": {"name": "r²SCAN", "program": "dft", "known_error": "In our tests on 21 metals, its reflectance near 633 nm missed the measured one by 4 percentage points in the median, but by 19 to 28 in copper, TiN and AuAl₂, and in an earlier test by 38 in VN."}, "notes": ["The spectrum is that of independent particles, without local fields or spin–orbit coupling. The free electrons' damping isn't calculated, but taken as 0.1 eV. The transitions between bands are smeared by 0.1 eV, and their lifetimes, which would smooth peaks and dips, are left out.", "A reflectance is a flat surface's at normal incidence, and the colour is that of its mirror reflection in daylight. They and ε are means over polarisations. The film is free-standing and has that mean ε, and the sunlight is AM1.5G. The sphere is far smaller than the wavelength, and a value for a range is a mean over photon energy.", "The lowest plasmon is taken as the first energy at which ε₁ rises through zero with an ε₂ under 2, or under 5 if that zero is sharp. The strongest peak of energy loss can lie far higher. Over 8 eV ε₁ often grazes zero, so the plasmon can be many eV wide, and another zero could have counted. Its energy hasn't been tested against measurement."], "structure": {"cell": {"a": 9.279, "b": 5.232, "c": 7.253, "beta": 105.14}, "sites": [["Zr", "8f", 0.149, 0.136, 0.1467], ["Al", "4e", 0, 0.6853, 0.25], ["Si", "8f", 0.1379, 0.3653, 0.4979]], "relaxed_in": "r²SCAN", "starting_structure": "a calculated one from the Alexandria database"}, "values": {"unscreened_plasma_energy_of_free_electrons_eV": 3.96, "least_unscreened_plasma_energy_over_polarisations_eV": 3.74, "polarisation_of_plasmon_and_onset": "in the direction in which the crystal conducts best", "lowest_plasmon_eV": 17.69, "interband_onset_eV": null, "reflectance_percent": {"450 nm": 49, "550 nm": 49, "633 nm": 50, "650 nm": 51}, "permittivity_at_633_nm": {"ε1": 3.0, "ε2": 19}, "interband_ε2": {"0.5 eV": 64, "0.75 eV": 37, "1 eV": 33, "1.25 eV": 28, "1.5 eV": 24, "2 eV": 18, "3 eV": 19, "5 eV": 13}, "colour_CIELAB": {"L*": 76, "a*": 1, "b*": 0, "C*": 1}, "sunlight_absorbed_by_an_opaque_piece_percent": 44, "daylight_through_a_10_nm_film_percent": 24, "width_of_hyperbolic_range_eV": 0.0, "absorption_of_a_small_sphere_in_water_um2_per_um3": {"400 to 700 nm": 12, "700 to 1350 nm": 5.3}, "mean_interband_ε2_from_800_to_2500_nm": 34}, "ground_state": {"method": "r²SCAN", "program": "dft", "energy_above_hull_meV_per_atom": 22, "magnetic_order": "none"}, "notes_on_the_results": {"notes": ["The free electrons' plasma energy is 3.96 eV (4.2 nearly perpendicular to the bc plane, 3.9 along b and 3.7 at 3° from c). The plasmon is given for light polarised in the direction in which the crystal conducts best. That polarisation's ε₁ first rises through zero at 1.25 eV, but with an ε₂ of 31 that is too damped to count as a plasmon. The lowest zero that is sharp, or has little loss, is the plasmon at 17.69 eV.", "For light polarised in the direction in which the crystal conducts best, the ε₂ of the transitions between bands is already over 1 at 0.3 eV, the lowest energy that is looked at, so no onset is given. A clear window, in which it stays under 1 just above the plasmon, is looked for only where the plasmon lies under 5 eV.", "At 633 nm, depending on the polarisation, the reflectance runs from 48 to 53%, a contrast of 4 points by the unrounded values.", "The absorption of a small sphere of it in water has no strong, clear peak between 0.5 and 5 eV, but rises to 41 μm² per μm³ by 5 eV. The sphere's plasmon needs ε₁ near −3.5 and a small ε₂.", "From 3.04 eV to 4.56 eV, ε₁ is negative for one polarisation and positive for another, and that is the widest of several such stretches. But to count as hyperbolic it has to be larger in size than ε₂ in both, and no such range is 0.05 eV wide. Within that stretch it comes nearest at 4.02 eV, where ε is −2.5 + 15i at 7° from a and 2.7 + 15i nearly perpendicular to the ab plane.", "The remaining notes are on the crystal's structure and ground state.", "Another structure of this formula, one from Alexandria in space group Immm, lies 18 meV per atom below the crystal."]}, "run_times": {"this_property": ["r²SCAN single point with independent-particle optics (10 atoms, 400 k-points, 200-point k-mesh for the optics, 108 bands, k·p interpolation between the k-points): 41 s on 16 vCPUs (AMD EPYC)."]}}